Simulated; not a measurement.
{"formula": "CaHfO3", "space_group": "R-3c", "property": "Seebeck coefficient against doping and temperature", "of": {"carriers": "holes"}, "method": {"name": "Boltzmann equation at a constant relaxation time, on r²SCAN's bands with spin–orbit coupling", "program": "The DFT code and BoltzTraP2 26.3.1", "known_error": "In our only tests with gaps over 1 eV in r²SCAN, on three oxides and TiCoSb, whose gaps reach 2.2 eV, it fell short of all 14 measured coefficients, typically by a third."}, "notes": ["BoltzTraP2 interpolated the bands from 88 k-points that symmetry leaves distinct, and misses further points near the edges by about 3 meV.", "Each mass is that of one parabolic band with as many holes and the same conductivity or Seebeck coefficient.", "The values without an axis are for grains of all orientations side by side.", "While one sign of carrier conducts, the coefficient depends on how the relaxation time changes with energy, and not on its length. The second set of values has scattering in proportion to the density of states, which in doped crystals missed measurements by more, nearly always falling short, and sometimes had the wrong sign.", "Doping only moves the Fermi level in the static crystal's bands, which is crude at 10²¹ per cm³. Phonon drag and polarons are left out, and whether the crystal can be so doped or so heated isn't calculated.", "The remaining notes are on the crystal's structure and ground state.", "The gap in r²SCAN is typically 20 to 30% too narrow, by our tests."], "caution": "Some of these results are doubtful; see the notes after them.", "structure": {"cell": {"a": 5.673, "c": 13.911}, "sites": [["Ca", "6a", 0, 0, 0.25], ["Hf", "6b", 0, 0, 0], ["O", "18e", 0.4065, 0, 0.25]], "relaxed_in": "r²SCAN", "starting_structure": "a calculated one from the Open Quantum Materials Database"}, "values": {"net_doping_per_cm3": [1e+18, 1e+19, 1e+20, 1e+21], "seebeck_coefficient_microvolt_per_K": {"300 K": [484, 292, 140, 111], "600 K": [697, 501, 319, 197], "900 K": [827, 629, 435, 262]}, "seebeck_coefficient_with_scattering_by_density_of_states_microvolt_per_K": {"300 K": [403, 210, 47, -52], "600 K": [546, 348, 159, 9], "900 K": [648, 450, 254, 78]}, "seebeck_coefficient_by_axis_microvolt_per_K": {"a": {"300 K": [485, 292, 143, 134], "600 K": [714, 518, 336, 211], "900 K": [836, 638, 443, 267]}, "c": {"300 K": [484, 291, 136, 85], "600 K": [679, 483, 300, 179], "900 K": [815, 618, 424, 256]}}, "conductivity_over_relaxation_time_1e18_per_ohm_m_s": {"300 K": [0.028, 0.27, 2.1, 9.8], "600 K": [0.013, 0.13, 1.2, 8.4], "900 K": [0.0079, 0.079, 0.78, 6.8]}, "conductivity_over_relaxation_time_by_axis_1e18_per_ohm_m_s": {"a": {"300 K": [0.02, 0.19, 1.5, 7.7], "600 K": [0.0099, 0.098, 0.92, 7.0], "900 K": [0.0065, 0.065, 0.64, 5.8]}, "c": {"300 K": [0.043, 0.42, 3.3, 14], "600 K": [0.019, 0.18, 1.7, 11], "900 K": [0.011, 0.11, 1.0, 8.9]}}, "fermi_level_below_the_valence_band_top_eV": {"300 K": [-0.08, -0.02, 0.06, 0.17], "600 K": [-0.26, -0.14, -0.02, 0.12], "900 K": [-0.5, -0.32, -0.14, 0.05]}, "conductivity_mass_in_electron_masses": {"300 K": [1.0, 1.1, 1.3, 2.9], "600 K": [2.2, 2.2, 2.4, 3.4], "900 K": [3.6, 3.6, 3.6, 4.1]}, "seebeck_mass_in_electron_masses": {"300 K": [0.93, 0.95, 1.2, 4.1], "600 K": [2.4, 2.5, 2.7, 4.7], "900 K": [4.4, 4.4, 4.5, 5.4]}, "highest_power_factor_over_relaxation_time_1e10_W_per_m_K2_s": {"300 K": 12, "600 K": 33, "900 K": 47}, "doping_at_that_power_factor_per_cm3": {"300 K": 1e+21, "600 K": 1e+21, "900 K": 1e+21}, "seebeck_coefficient_at_that_power_factor_microvolt_per_K": {"300 K": 111, "600 K": 197, "900 K": 262}, "gap_of_these_bands_eV": 4.77}, "ground_state": {"method": "r²SCAN", "program": "dft", "energy_above_hull_meV_per_atom": 32, "magnetic_order": "none"}, "notes_on_the_results": {"notes": ["The bands have a gap of 4.77 eV, against a gap of 4.81 eV without spin–orbit coupling.", "Within 0.3 eV of their top, the valence bands have maxima at Γ (one valley), at the zone-boundary point k = (0, 0.5, 1) (3 valleys, 0.28 eV lower) and at Γ (one valley, 0.29 eV lower). Here k is in the reciprocal axes of the conventional cell. Valleys with a barrier of under 15 meV between them count as one.", "The highest power factor is sought among the dopings of 10¹⁷ to 10²¹ per cm³ that give the coefficient the carriers' own sign, and leave the Fermi level within 0.5 eV of the gap. At 300, 600 and 900 K it is still rising at one of those limits.", "The remaining notes are on the crystal's structure and ground state.", "The crystal lies 32 meV per atom above another structure of this formula, one from the Materials Project in space group Pnma."]}, "run_times": {"this_property": ["r²SCAN+SOC single point with band energies, 2 runs (10 atoms, 4×4×4 k-mesh): 10 s (bands at 44 k-points) and 11 s (bands at 56 k-points) on 16 vCPUs (AMD EPYC).", "r²SCAN+SOC single point with band energies (10 atoms, 4×4×4 k-mesh, bands at 12 k-points): 16 s on 4 vCPUs (AMD EPYC).", "BoltzTraP2, band interpolation and Boltzmann transport (10 atoms, 12 bands, 88 irreducible k-points): 7 s on 4 vCPUs (AMD EPYC).", "BoltzTraP2, band interpolation and search for valleys (10 atoms, 12 bands, 88 irreducible k-points): 3 s on 4 vCPUs (AMD EPYC).", "Together these used 7.3 vCPU-minutes."]}}